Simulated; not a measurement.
{"formula": "PdSeO3", "space_group": "C2/m", "property": "point defect", "of": {"defect": "Pd vacancy"}, "method": {"name": "r²SCAN+rVV10 supercell at one k-point, searched from several starting structures in PBEsol, corrected for its size, and set against HSE06's band edges", "program": "VASP 6.6.1, with our DFT code for the band edges and the permittivity, and pydefect 0.10.1 for the correction", "known_error": "This sort of defect wasn't checked systematically, but donors' levels deeper than 0.1 eV were 0.4 eV from measured ones on average, and anion vacancies' 0.6 eV; formation energies were 0.5 eV off for Schottky and Frenkel pairs, nearly all in halides, and a like calculation of neutral oxygen vacancies was 0.8 eV off."}, "notes": ["Charges from +2 to −2 were calculated, in a supercell of 50 atoms whose images lie 9.7 Å apart. There, at one mean-value k-point, away from Γ, VASP relaxed 25 defect structures with PBEsol, and then, with r²SCAN+rVV10, the best at each charge that the defect held. A relaxation stops, often at its first step in the second functional, once it is predicted to gain under 4 meV more in the first or 8 meV in the second, and that gain is counted. One that runs out of steps may have up to 50 meV left. The size correction (after Kumagai and Oba) uses a static permittivity of 5.1 to 7.6 by axis."], "caution": "Some of these results are doubtful; see the notes after them.", "values": {"host_band_gap_eV": 2.19, "stable_charges": [0, -1, -2], "transition_levels": [{"charges": "0/-1", "above_valence_band_eV": 0.43, "below_conduction_band_eV": 1.76}, {"charges": "-1/-2", "above_valence_band_eV": 0.57, "below_conduction_band_eV": 1.62}], "formation_energy_with_fermi_level_at_valence_band_top_eV": {"+1": 3.83, "0": 3.51, "-1": 3.94, "-2": 4.5}, "formation_energy_with_fermi_level_in_mid_gap_eV": 2.31, "growth_for_these_energies": {"chemical_potentials_from_elements_at_0_K_eV": {"Pd": -0.3}, "in_equilibrium_with": ["the phases into which the crystal would decompose, in its place", "solid PdO from the Materials Project", "solid PdSe₂O₅ from the Materials Project", "solid PdSe from the Materials Project"]}, "unpaired_electrons": {"0": 0, "-1": 1, "-2": 0}}, "structure": {"cell": {"a": 6.582, "b": 7.082, "c": 7.017, "beta": 117.35}, "sites": [["Pd", "4e", 0.25, 0.25, 0], ["Se", "4i", 0.1691, 0, 0.3556], ["O", "4i", 0.1136, 0, 0.8655], ["O", "8j", 0.2244, 0.3083, 0.7096]], "relaxed_in": "r²SCAN+rVV10", "starting_structure": "a calculated one from the Materials Project"}, "ground_state": {"method": "r²SCAN+rVV10", "program": "our DFT code", "energy_above_hull_meV_per_atom": 7, "magnetic_order": "none"}, "notes_on_the_results": {"notes": ["Aligned by the mean electrostatic potential, HSE06's valence-band top lies 0.85 eV below r²SCAN+rVV10's, and its conduction-band bottom 0.64 eV above r²SCAN+rVV10's, whose gap is 0.70 eV with the supercell's settings. Unless it is said below, a deep level stays put while those edges move, so its depth changes by that edge's shift.", "No positive state was found to be stable in the gap (though the crossing (+1/0) lies only 0.33 eV inside the valence band). At a charge of −1 the hole has a wide orbital made of the band's own states, so that hole's energy is counted from the valence-band top, and moves with it from r²SCAN to HSE06.", "At a charge of −2, its 4 nearest O (at first 2.01 Å away) move by up to 0.2 Å outwards. At a charge of −1, with one unpaired electron, its 4 nearest O (at first 2.01 Å away) move by up to 0.3 Å outwards. At a charge of 0, one O atom nearby moves 1.7 Å, into the empty site, and then has 1 O at 1.47 Å.", "By these energies the crystal can't form from O₂ at 1000 K and 1 bar (−1.10 eV for O), so, of the growths that its competing phases allow, the one that needs the least of that gas is taken, whether or not it is the best. These energies put the crystal 7 meV per atom above its competing phases of other formulas, which is within the functional's error, so it is taken as level with them, which narrows the chemical potentials' range or fixes them.", "The following capture's numbers are only for information, and aren't settled, since a carrier has a wide orbital, which so small a cell confines. At a charge of −1 the defect can capture an electron from the conduction-band bottom, which frees 1.63 eV. The atoms then move, by 1.9 amu^½ Å in mass-weighted distance, and give 0.15 eV to phonons, so the emission peaks at 1.48 eV. Of that relaxation, 0.07 eV is the correction for the cell's size, mostly for the ions' polarisation beyond it. The motion and its forces are only those within the cell. By the forces that set off that motion, the phonons' mean energy is 51 meV, and so the Huang–Rhys factor is 2.9. That makes the band 0.21 eV wide at half its height in the cold, and 0.24 eV at 300 K. The two states' parabolas cross 3.7 eV up, which is the classical barrier to capture without light. Any error in HSE06's gap passes into these energies.", "At a charge of +2 and −2 at least one starting structure didn't settle, or rearranged the whole cell, and is left out. At a charge of 0 or above, the vacancy's holes can bond the anions around it in many ways. So further starting structures brought those anions together, or moved one towards the empty site. The most promising new structures, if any, were also relaxed in r²SCAN+rVV10, and count where it finds them clearly lower. A still lower one isn't ruled out. This method has missed carriers that trap themselves on low-spin Co in its oxides, so it may miss one on Pd here, and a level near a band edge may in truth be deeper.", "These further numbers aren't settled. At a charge of −1 the search for a trapped hole found one that is bound by 1.02 eV, but only 21% of it lies on its leading atom. The distortion that traps the hole costs 0.24 eV, so that its light would peak at 0.94 eV.", "With the Fermi level at the valence-band top, the formation energy is 5.28 eV at a charge of +2. By these runs that charge is never stable, and in a larger cell the defect may not keep it.", "At a charge of +1, where it isn't stable, the last carriers may be the band's own, which only so small a cell holds near the defect. The size correction reaches 1.9 eV, so the energy at a charge of −2 is less sure. The charge −1 is stable by only 0.07 eV, which is within this method's error, so it may not be stable at all. Only the nearest neighbours are listed, so longer bonds may be left out.", "The remaining notes are on the crystal's structure and ground state.", "In our tests on compounds of Rh, Ir, Pd, Pt or Au with oxygen or a halogen, so narrow a gap in r²SCAN+rVV10 was typically 45 to 65% narrower than HSE06's, which may itself be too wide."]}, "run_times": {"this_property": ["Our DFT code, r²SCAN single point, 2 runs (10 atoms): 7 s (64 k-points) and 10 s (288 k-points) on 4 vCPUs (AMD EPYC).", "Our DFT code, r²SCAN single point with band energies (10 atoms, 144 k-points, bands at 258 k-points): 8 s on 16 vCPUs (AMD EPYC).", "Our DFT code, r²SCAN single point with band energies, 2 runs (10 atoms, 144 k-points): 7 s (bands at 22 k-points) and 11 s (bands at 4 k-points) on 4 vCPUs.", "Our DFT code, HSE06 single point with band energies (10 atoms, 128 k-points, bands at 2 k-points): 52 s on 16 vCPUs (AMD EPYC).", "Our DFT code, r²SCAN DFPT Γ-point phonons, permittivity and Born charges with their ground state (10 atoms, 288 k-points, further k-points of its own for the field's response): 3.7 min on 16 vCPUs (Intel Xeon).", "pydefect, finite-size charge corrections, 32 runs: 2 to 3 s each on 4 vCPUs, summing to 77 s.", "Its runs, timed or not, include those on the perfect crystal, and any on an element, but not those behind its hull of competing phases."]}}